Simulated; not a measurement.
{"formula": "C2H3CuN4", "space_group": "P2_1/c", "property": "refractive index and optical absorption", "method": {"name": "r²SCAN+rVV10 by independent particles, moved to HSE06's gap, without excitons, local fields, phonons or spin–orbit coupling", "program": "dft", "known_error": "In our tests on 54 crystals with direct gaps over 1.2 eV, it missed the refractive index measured below the gap by 3% on average, while Abbe numbers were about a quarter too high, and absorption near the edge was often only half the measured."}, "notes": ["Local fields would lower the index and the absorption most for light polarised perpendicular to its layers. In our tests on four layered semiconductors, that index less the one within the layers was 0.2 to 0.6 too high, so a large birefringence may be half the real one, and a small one many times too small or of the wrong sign.", "The onsets share the error of HSE06's gap. In our tests on 80 compounds of Cu or Ag, HSE06 missed the measured gap by 0.35 eV on average, and was usually too narrow.", "Coordinates of k are in the reciprocal axes of the conventional cell.", "The remaining notes are on the crystal's structure and ground state.", "The gap in r²SCAN+rVV10 is typically 20 to 30% too narrow, by our tests."], "structure": {"cell": {"a": 3.427, "b": 10.279, "c": 10.35, "beta": 97.38}, "sites": [["Cu", "4e", 0.1331, 0.1153, 0.3918], ["C", "4e", 0.0484, 0.1209, 0.7762], ["C", "4e", 0.2535, 0.2462, 0.1451], ["N", "4e", 0.0335, 0.0582, 0.6642], ["N", "4e", 0.1651, 0.1457, 0.5772], ["N", "4e", 0.1814, 0.2445, 0.7701], ["N", "4e", 0.3865, 0.134, 0.0929], ["H", "4e", 0.0371, 0.5771, 0.6368], ["H", "4e", 0.472, 0.6529, 0.4853], ["H", "4e", 0.4399, 0.5819, 0.3387]], "relaxed_in": "r²SCAN+rVV10", "starting_structure": "a measured one from the Crystallography Open Database"}, "values": {"refractive_index_at_long_wavelengths": 1.89, "electronic_permittivity": 3.56, "refractive_index_at_589_nm": 1.93, "refractive_index_at_589_nm_by_polarisation": {"nearly perpendicular to the bc plane": 1.74, "at 6° from c": 2.02, "along b": 2.03}, "birefringence_at_long_wavelengths": 0.276, "birefringence_at_589_nm": 0.298, "abbe_number": 25, "onset_of_direct_absorption_at_1_per_μm_eV": 4.11, "onset_above_band_gap_eV": 0.27, "onset_of_direct_absorption_at_10_per_μm_eV": 4.61, "direct_absorption_at_589_nm_per_μm": 0, "efficiency_of_an_ideal_solar_cell_0.5_μm_thick_by_direct_absorption_percent": 0.0}, "ground_state": {"method": "r²SCAN+rVV10", "program": "dft", "energy_above_hull_meV_per_atom": 147, "magnetic_order": "none"}, "notes_on_the_results": {"notes": ["Every transition is moved up by 1.46 eV, which makes the least direct gap 3.88 eV, as in HSE06. The band gap in HSE06 is 3.84 eV, and without phonons nothing is absorbed between the two.", "The transition across r²SCAN+rVV10's least direct gap, at a point near k = (0.49, 0, 0.13), is weak: its Kane energy 2|p|²/m is 0.01 eV, as a mean over polarisations. The first transition at that point whose mean Kane energy is 1 eV or more lies 0.76 eV higher.", "Some polarisation reaches 1 per μm at 4.02 eV, and at 4.24 eV all of them do, a spread of 0.22 eV. The first polarisation lies along b and the last at 45° from a, 90° apart.", "Up to 11 eV, the mean ε₂, smoothed, has peaks of 3.0 at 5.7 eV, 2.6 at 7.2 eV, 4.7 at 8.3 eV and 2.8 at 9.7 eV.", "The remaining notes are on the crystal's structure and ground state.", "Its volume ends 7% smaller than in the measured structure from which it began. The calculation leaves out thermal and zero-point expansion."]}, "run_times": {"this_property": ["HSE06 single point with band energies (40 atoms, 28 k-points, bands at 10 k-points): 53 s on 16 vCPUs (AMD EPYC).", "r²SCAN+rVV10 single point with independent-particle optics, 2 runs (40 atoms, 48 k-points): 19 s (1 k-point for the optics, 51 empty bands) and 3.5 min (92 empty bands) on 16 vCPUs (AMD EPYC).", "Together these used 74 vCPU-minutes."]}}